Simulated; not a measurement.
{"formula": "Fe3InSn2", "space_group": "P6/mmm", "property": "magnetic moments under pressure", "method": {"name": "r²SCAN, from cells of slightly less and more volume with the shape and atoms relaxed, at 0 K", "program": "dft", "known_error": "In our tests of r²SCAN on three strongly magnetic metals, the net moment's fall with pressure was within 12% of the measured one in two of them, but three times too small in YFe₂, and in 29 crystals whose d ln m/d ln V was 1 or more, another meta-GGA found no magnetic order in half, and typically differed by a factor of two in the rest."}, "notes": ["The values leave out spin–orbit coupling.", "The remaining notes are on the crystal's structure and ground state.", "r²SCAN puts the magnetic metals Cr, Fe and Co too low in energy beside many of their compounds, so one that has been made can seem unstable, most of all where that element is among its competing phases. r²SCAN puts grey tin, the reference for Sn, about 0.1 eV per atom too far below white tin, the metal (against the real difference in Mehl et al., arXiv:2010.07168). So a metal's formation energy can be about 0.1 eV too high for each Sn atom, as our fit to measured intermetallics also finds, with a wide scatter. That changes its energy above the hull only where elemental Sn is a competing phase.", "r²SCAN can give a metal moments that are too large, or that the real one lacks, and can choose the wrong order."], "values": {"log_moment_slope_with_log_volume": 0.92, "hydrostatic_bulk_modulus_GPa": 97.4}, "structure": {"cell": {"a": 5.314, "c": 4.447}, "sites": [["Fe", "3f", 0.5, 0, 0], ["In", "1a", 0, 0, 0], ["Sn", "2d", "1/3", "2/3", 0.5]], "relaxed_in": "r²SCAN", "starting_structure": "a calculated one, made by putting other elements into a structure from the Materials Project or the Crystallography Open Database and relaxing it with the learned potential PET-OMat"}, "ground_state": {"method": "r²SCAN", "program": "dft", "energy_above_hull_meV_per_atom": 50, "magnetic_order": "antiferromagnetic"}, "notes_on_the_results": {"notes": ["With 2% less and more volume (steps of 0.02 in ln V), and the shape and atoms relaxed, in the same magnetic order, the pressure changes by +2.04 and −1.85 GPa, which is a bulk modulus of 97.4 GPa. Each 1% of volume changes a by 0.33% and c by 0.34%.", "The integral of the spin density's size, which is 1.42 μB per atom, changes by −1.87% when squeezed and by +1.80% when stretched, so d ln m/d ln V is 0.92."]}, "run_times": {"this_property": ["r²SCAN relaxation in a fixed cell, 5 runs (12 atoms, 600 k-points, spin-polarised, 1 step): 12 to 14 s each on 16 vCPUs (AMD EPYC), summing to 67 s."]}}